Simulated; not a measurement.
{"formula": "Tl2Sn2Se3", "space_group": "C2/m", "property": "relaxed structure and formation energy", "method": {"name": "r²SCAN+rVV10", "program": "our DFT code"}, "notes": ["A learned potential took the relaxation's first steps, and DFT finished it. No distortion of lower symmetry was looked for, except any that an order of spins or orbitals brings, so the crystal may be unstable against one.", "The values with spin–orbit coupling rest on a further run, with no atom moved. All the others leave it out. In our tests on six compounds, our DFT code and VASP differed by 0.01 eV per atom on average in the coupling's effect on the formation energy.", "The hull is built from a list of measured and predicted phases of these elements, in the same method. Most of those were relaxed by a learned potential and then loosely by DFT, which in a few left the potential's cell as it was.", "Without spin–orbit coupling, which lowers free atoms of Tl, Pb, Bi and Po, the cohesive energy is too high.", "A label such as Se1 counts that element's sites, in the structure's order.", "The formation energy is relative to hcp Tl, grey Sn and trigonal Se."], "caution": "Some of these results are doubtful; see the notes after them.", "structure": {"cell": {"a": 14.085, "b": 4.236, "c": 6.827, "beta": 94.75}, "sites": [["Tl", "4i", 0.109, 0, 0.4093], ["Sn", "4i", 0.3708, 0, 0.1339], ["Se", "2a", 0, 0, 0], ["Se", "4i", 0.2729, 0, 0.7781]], "relaxed_in": "r²SCAN+rVV10", "before_relaxation": {"source": "a calculated one from the Alexandria database", "space_group": "C2/m", "cell": {"a": 14.316, "b": 4.309, "c": 7.03, "beta": 94.59}, "sites": [["Tl", "4i", 0.1107, 0, 0.4029], ["Sn", "4i", 0.3697, 0, 0.1235], ["Se", "2a", 0, 0, 0], ["Se", "4i", 0.2705, 0, 0.776]]}}, "values": {"formation_energy_eV_per_atom": -0.444, "energy_above_hull_meV_per_atom": 16, "cohesive_energy_eV_per_atom": 3.26, "band_gap_eV": 0.0, "states_at_fermi_level_per_eV_per_atom": 0.001, "unenhanced_sommerfeld_coefficient_mJ_per_K2_per_mol_of_atoms": 0.002, "density_g_per_cm3": 7.22, "volume_Å3_per_atom": 29.0, "magnetic_order": "none", "formation_energy_with_spin_orbit_eV_per_atom": -0.408, "band_gap_with_spin_orbit_eV": 0.0, "states_at_fermi_level_with_spin_orbit_per_eV_per_atom": 0.002, "dimensions_of_bonding": 3, "is_polar": false, "nearest_neighbours_Å": {"Sn–Se": 2.69, "Tl–Se": 3.04}, "neighbours": {"Tl": "4 Se (2 at 3.04, 1 at 3.08 and 1 at 3.27 Å) and 1 Tl at 3.40 Å [TlSe₄, all to one side, with angles of 82, 87, 88 and 165°]", "Sn": "5 Se (1 at 2.69, 2 at 2.98 and 2 at 3.02 Å)", "Se1": "4 Sn at 2.98 Å and 2 Tl at 3.08 Å", "Se2": "3 Sn (1 at 2.69 and 2 at 3.02 Å) and 3 Tl (2 at 3.04 and 1 at 3.27 Å)"}, "shortest_distances_of_other_pairs_Å": {"Tl–Sn": 3.76}, "lowest_mixture_of_other_formulas": [{"formula": "Tl4SnSe3", "space_group": "P2_1", "share_of_atoms": 0.571, "formation_energy_eV_per_atom": -0.445, "structure_is_from": "the Materials Project"}, {"formula": "SnSe", "space_group": "Pnma", "share_of_atoms": 0.429, "formation_energy_eV_per_atom": -0.478, "structure_is_from": "the Materials Project"}], "energy_above_that_mixture_meV_per_atom": 16}, "notes_on_the_results": {"notes": ["The states at the Fermi level are averaged over about 0.1 eV. The mesh of k-points doesn't resolve so few, so they and the Sommerfeld coefficient are only rough.", "Through its 4 Se, Tl shares edges with 2 Tl and 3 Sn, and corners with 3 Tl (Tl–Se–Tl 88 to 180°) and 7 Sn. Through its 5 Se, Sn shares edges with 3 Tl and 5 Sn, and corners with 7 Tl and 2 Sn (Sn–Se–Sn 180°).", "Another structure of this formula, one built by analogy with a form of Tl₂Sn₂S₃, in space group C2/c, lies 2 meV per atom below the crystal, which counts as a tie, and its volume is about 3% larger.", "No moments survive from a start with parallel spins.", "Any gap is under 0.05 eV, as the valence and conduction bands touch or nearly do. They are at most 0.03 eV apart.", "With spin–orbit coupling it has no gap, as the valence and conduction bands overlap by at least 0.05 eV.", "Its bands, in r²SCAN+rVV10, touch or overlap only slightly, and that functional can close a real gap."], "on_the_method": {"known_error": "On compounds with a large volume per atom in our tests, it missed measured formation enthalpies by 0.06 eV per atom and volumes by 1.7% on average. Its competing phases and elements may have used any of our builds. Put on one zero, their energies agreed within 0.13 meV per atom in nine of ten, but about one magnetic run in fifty ended in another state."}}, "run_times": {"relaxation_and_ground_state": ["The learned potential PET-MAD, first guess at the structure, which DFT may not use (7 atoms): 10 s on 4 vCPUs (AMD EPYC).", "Our DFT code, r²SCAN+rVV10 single point, 3 runs (7 atoms): from 9 s (72 k-points, light settings) to 20 s (48 k-points, spin-polarised) on 4 vCPUs (Intel Xeon), summing to 48 s.", "Our DFT code, r²SCAN+rVV10 relaxation, 2 runs (7 atoms, 200 k-points): 10 s (9 steps) and 14 s (2 steps) on 16 vCPUs.", "Our DFT code, r²SCAN+rVV10 single point with band energies (7 atoms, 128 k-points, bands at 197 k-points): 6 s on 16 vCPUs (AMD EPYC).", "Our DFT code, r²SCAN+rVV10 single point with band energies (7 atoms, 128 k-points, bands at 12 k-points): 20 s on 4 vCPUs (Intel Xeon).", "Our DFT code, r²SCAN+rVV10 single point with density of states (7 atoms, 135 k-points, 1,080-point k-mesh for the density of states): 13 s on 16 vCPUs (Intel Xeon).", "Our DFT code, r²SCAN+rVV10+SOC single point with density of states (7 atoms, 135 k-points, 1,080-point k-mesh for the density of states): 23 s on 16 vCPUs (AMD EPYC).", "Our DFT code, r²SCAN+rVV10+SOC single point with band energies (7 atoms, 135 k-points, bands at 9 k-points): 11 s on 16 vCPUs (Intel Xeon).", "Together these used 26 vCPU-minutes."]}}